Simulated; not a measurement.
{"formula": "CeAg2ZnF8", "space_group": "P-1", "property": "Bader charges", "method": {"name": "r²SCAN, with Bader's analysis of the density", "program": "our DFT code", "known_error": "In our tests on over 100 crystals, our DFT code's and VASP's mean charges of an element differed by 0.01 e in the median, and by about 0.3 e at most, in perchlorates, where our DFT code's match a calculation with all the electrons."}, "notes": ["Sites are numbered by element in the order of the structure's list, and are given only where an element's atoms differ by 0.05 e or more.", "A Bader charge is not an oxidation state: in a salt it's usually smaller, and in an alloy it also counts how the atoms share the space.", "Our own script averages the atoms' charges, and gives any maximum of the density on a bond between two like atoms of a non-metal or metalloid to those atoms.", "The remaining notes are on the crystal's structure and ground state.", "r²SCAN puts Cu's and Ag's filled d levels too high, so such a compound's gap is typically 1 to 2 eV too narrow, and can close."], "structure": {"cell": {"a": 3.831, "b": 5.589, "c": 8.043, "alpha": 85.75, "beta": 89.2, "gamma": 88.43}, "sites": [["Ag", "2i", 0.4894, 0.4632, 0.2868], ["Ce", "1a", 0, 0, 0], ["Zn", "1b", 0, 0, 0.5], ["F", "2i", 0.0043, 0.1396, 0.2672], ["F", "2i", 0.0125, 0.3145, 0.824], ["F", "2i", 0.4056, 0.7886, 0.4619], ["F", "2i", 0.4979, 0.2125, 0.0461]], "relaxed_in": "r²SCAN", "starting_structure": "a calculated one from the Alexandria database"}, "values": {"mean_charges_e": {"Ag": 0.85, "Ce": 2.64, "Zn": 1.51, "F": -0.73}, "charges_of_unlike_sites_e": {"F1": -0.75, "F2": -0.7, "F3": -0.76, "F4": -0.72}, "mean_basin_volumes_Å3": {"Ag": 19.0, "Ce": 14.9, "Zn": 10.6, "F": 13.5}}, "ground_state": {"method": "r²SCAN", "program": "our DFT code", "energy_above_hull_meV_per_atom": 70, "magnetic_order": "none"}, "run_times": {"this_property": ["Our DFT code, r²SCAN single point with Bader charges (12 atoms, 240 k-points): 31 s on 16 vCPUs (Intel Xeon)."]}}